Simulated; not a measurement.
{"formula": "C14H12F2MnO6", "space_group": "P2_1/c", "property": "band gap", "method": {"name": "HSE06, without phonons or spin–orbit coupling", "program": "dft", "known_error": "We have no test on such magnets, and in our tests on 44 magnetic insulators of 3d metals HSE06 missed the measured gap by 0.7 eV on average."}, "notes": ["Whether the gap is direct is left open, since the calculated cell is nearly 2 copies of a smaller one, whose bands it folds together.", "Excitations within a partly filled d shell can absorb light far below this gap.", "The remaining notes are on the crystal's structure and ground state.", "r²SCAN+rVV10 can choose the wrong magnetic order, or give one to a crystal that really has none."], "values": {"band_gap_eV": 3.71, "gap_type": null, "least_direct_gap_eV": null}, "structure": {"cell": {"a": 14.227, "b": 6.531, "c": 7.251, "beta": 96.27}, "sites": [["Mn", "2a", 0, 0, 0], ["H", "4e", 0.0731, 0.1184, 0.4032], ["H", "4e", 0.0784, 0.1086, 0.6173], ["H", "4e", 0.2286, 0.0778, 0.9271], ["H", "4e", 0.2489, 0.0734, 0.391], ["H", "4e", 0.394, 0.0915, 0.09], ["H", "4e", 0.4122, 0.0597, 0.5631], ["C", "4e", 0.1329, 0.7454, 0.7984], ["C", "4e", 0.2296, 0.7484, 0.3983], ["C", "4e", 0.27, 0.5603, 0.4539], ["C", "4e", 0.2807, 0.5712, 0.9363], ["C", "4e", 0.3608, 0.5513, 0.5445], ["C", "4e", 0.371, 0.5771, 0.0303], ["C", "4e", 0.4087, 0.7336, 0.5813], ["O", "4e", 0.0742, 0.2046, 0.5132], ["O", "4e", 0.0842, 0.5906, 0.2884], ["O", "4e", 0.1022, 0.5775, 0.729], ["F", "4e", 0.4968, 0.7262, 0.6726]], "relaxed_in": "r²SCAN+rVV10", "starting_structure": "a measured one from the Crystallography Open Database"}, "ground_state": {"method": "r²SCAN+rVV10", "program": "dft", "energy_above_hull_meV_per_atom": 206, "band_gap_eV": 2.14, "magnetic_order": "antiferromagnetic"}, "run_times": {"this_property": ["HSE06 single point with band energies (70 atoms, 12 k-points, bands at 6 k-points, spin-polarised): 58 s on 32 vCPUs (AMD EPYC)."]}}